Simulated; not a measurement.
{"formula": "Gd2Co2I", "space_group": "P-6m2", "property": "orbital make-up of the electronic states", "method": {"name": "r²SCAN, with Löwdin's projections of the states", "program": "our DFT code", "known_error": "In our tests on 61 crystals, our DFT code and VASP agreed within 0.05 eV on a centre and 1 point on a share nine times in ten, but another choice of orbitals often changes a share by 10 to 60% of itself, and typically moves a centre by 0.1 eV, or by 0.3 for an early metal's d and 0.7 for a metal's p."}, "notes": ["Our DFT code projects the states on free atoms' orbitals, made orthogonal by Löwdin's method, and our own script averages over energy, so counts and shares are approximate.", "A shell's centre is the mean energy of the middle 80% of its filled states, over all its element's atoms, and its marks are the means around their 10% and 90% points. Its count includes its share of the bonds, so a formally empty shell has one too.", "r²SCAN puts Gd's filled 4f states about 3 eV too high, and its empty ones too low.", "Energies are from the Fermi level, and states are counted down to −12 eV, or −17 for Gd 5d and I 5p. A shell may have gaps between its marks, so its centre is a mean and needn't be a level. Weight in a distant band can pull a mark far out, and the centre too.", "Densities of states are of both spins, and are converged to about 5%, except beside narrow peaks and in dips. Those at the Fermi level are averaged over about 0.1 eV, so beside a steep edge they take in its tail.", "The rest of the states lies in shells that aren't named, such as most elements' outer s, or in no orbital, as between the atoms. Most metals' empty p shells aren't projected on, so their neighbours' counts and shares take in part of that weight.", "The d shell of Gd is wide enough to take in part of the neighbours' states, so its weight in the filled states and at the Fermi level can be too high.", "These states are calculated without spin–orbit coupling, which would split Gd 4f and I 5p.", "The remaining notes are on the crystal's structure and ground state.", "r²SCAN can give a metal moments that are too large, or that the real one lacks, and can choose the wrong order."], "caution": "The crystal's structure or ground state is in some doubt; see the notes after the results.", "structure": {"cell": {"a": 4.008, "c": 8.585}, "sites": [["Gd", "2g", 0, 0, 0.211], ["Co", "1c", "1/3", "2/3", 0], ["Co", "1e", "2/3", "1/3", 0], ["I", "1d", "1/3", "2/3", 0.5]], "relaxed_in": "r²SCAN", "starting_structure": "a calculated one from the Open Quantum Materials Database"}, "values": {"filled_shells": {"Gd 5d": {"electrons_per_atom": 2.3, "centre_eV": -2.51, "lower_mark_eV": -5.6, "upper_mark_eV": -0.3}, "Gd 4f": {"electrons_per_atom": 7.0, "centre_eV": -5.85, "lower_mark_eV": -5.9, "upper_mark_eV": -5.8}, "Co 3d": {"electrons_per_atom": 7.7, "centre_eV": -2.7, "lower_mark_eV": -4.1, "upper_mark_eV": -1.3}, "I 5p": {"electrons_per_atom": 5.3, "centre_eV": -5.16, "lower_mark_eV": -6.3, "upper_mark_eV": -3.7}}, "states_at_the_fermi_level_per_eV_per_atom": 1.01, "mean_states_per_eV_per_atom_in_ranges_from_the_fermi_level": {"−1.5 to 0 eV": 0.57, "−0.3 to 0 eV": 0.7, "0 to 0.3 eV": 0.86, "0 to 1.5 eV": 2.61}, "shares_at_the_fermi_level_percent": {"Gd 5d": 45, "Co 3d": 43, "Gd 4f": 1, "I 5p": 1, "the rest": 10}, "states_at_the_fermi_level_per_eV_per_atom_of_its_element": {"Gd 5d": 1.13, "Gd 4f": 0.028, "Co 3d": 1.09, "I 5p": 0.047}}, "ground_state": {"method": "r²SCAN", "program": "our DFT code", "energy_above_hull_meV_per_atom": 0, "magnetic_order": "antiferromagnetic", "kind_of_order_is_decided_in_this_method": false}, "notes_on_the_results": {"notes": ["Within 1.5 eV of the Fermi level the density of states, per eV and atom and averaged over about 0.1 eV, is highest (9.78) at +1.35 eV. It stays above half of that from +1.23 to +1.48 eV. Within 1.5 eV of the Fermi level it is lowest (0.30) at −0.35 eV.", "The remaining notes are on the crystal's structure and ground state.", "The magnetic order is undecided, since the lowest states are too close to rank with confidence."]}, "run_times": {"this_property": ["Our DFT code, r²SCAN single point with density of states (10 atoms, 300 k-points, 1,444-point k-mesh for the density of states, spin-polarised): 96 s on 16 vCPUs (Intel Xeon)."]}}